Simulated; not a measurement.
{"formula": "C12H14N2S6", "space_group": "P-1", "property": "refractive index and optical absorption", "method": {"name": "r²SCAN+rVV10 by independent particles, moved to HSE06's gap, without excitons, local fields, phonons or spin–orbit coupling", "program": "dft", "known_error": "In our tests on three crystals of molecules or rare-gas atoms the refractive index was 6 to 9% too high, partly because their relaxed cells are denser than the measured ones."}, "notes": ["Local fields, which are strong in a molecule or a molecular ion, would lower the index most along its bonds, and can halve the birefringence.", "The onsets rest on HSE06's gap, which is too narrow in such crystals, and leave out excitons, which lower a real edge and so take back much of that error, or reverse it. In our two tests, that gap lay 0.3 and 0.4 eV above the measured edge of absorption.", "Coordinates of k are in the reciprocal axes of the conventional cell."], "caution": "The crystal's structure or ground state is in some doubt; see the notes after the results.", "values": {"refractive_index_at_long_wavelengths": 2.29, "electronic_permittivity": 5.42, "refractive_index_at_589_nm": 2.53, "refractive_index_at_589_nm_by_polarisation": {"at 32° from a": 2.57, "at 35° from b": 1.75, "at 25° from c": 3.61}, "birefringence_at_long_wavelengths": 1.029, "birefringence_at_589_nm": 1.865, "abbe_number": null, "onset_of_direct_absorption_at_1_per_μm_eV": 1.73, "onset_above_band_gap_eV": 0.1, "onset_of_direct_absorption_at_10_per_μm_eV": 1.87, "direct_absorption_at_589_nm_per_μm": 39, "efficiency_of_an_ideal_solar_cell_0.5_μm_thick_by_direct_absorption_percent": 26.2}, "structure": {"cell": {"a": 4.263, "b": 7.075, "c": 12.701, "alpha": 90.79, "beta": 97.17, "gamma": 97.72}, "sites": [["C", "2i", 0.0272, 0.4453, 0.2827], ["C", "2i", 0.0567, 0.2538, 0.4488], ["C", "2i", 0.2447, 0.3645, 0.37], ["C", "2i", 0.2632, 0.42, 0.1146], ["C", "2i", 0.3528, 0.7134, 0.2067], ["C", "2i", 0.4568, 0.5338, 0.0465], ["H", "2i", 0.0936, 0.6585, 0.514], ["H", "2i", 0.0884, 0.4411, 0.6862], ["H", "2i", 0.0984, 0.8692, 0.5905], ["H", "2i", 0.1518, 0.6676, 0.7559], ["H", "2i", 0.217, 0.201, 0.5122], ["H", "2i", 0.3854, 0.2701, 0.3331], ["H", "2i", 0.4117, 0.4826, 0.4097], ["N", "2i", 0.2085, 0.5282, 0.2001], ["S", "2i", 0.127, 0.1911, 0.0948], ["S", "2i", 0.3399, 0.8726, 0.3005], ["S", "2i", 0.4387, 0.2334, 0.9027]], "relaxed_in": "r²SCAN+rVV10", "starting_structure": "a measured one from the Crystallography Open Database"}, "ground_state": {"method": "r²SCAN+rVV10", "program": "dft", "energy_above_hull_meV_per_atom": 166, "magnetic_order": "none"}, "notes_on_the_results": {"notes": ["Every transition is moved up by 0.66 eV, which makes the least direct gap 1.73 eV, as in HSE06. The band gap in HSE06 is 1.63 eV, and without phonons nothing is absorbed between the two.", "The transition across r²SCAN+rVV10's least direct gap, at a point near k = (0.07, 0.29, −0.17), is weak: its Kane energy 2|p|²/m is 0.12 eV, as a mean over polarisations. No transition at that point up to 3.0 eV higher has a mean Kane energy of 1 eV.", "Some polarisation reaches 1 per μm at 1.73 eV, and at 1.96 eV all of them do, a spread of 0.23 eV. The first polarisation lies at 21° from b and the last at 41° from a, 88° apart.", "Up to 9 eV, the mean ε₂, smoothed by 0.1 eV, has peaks of 10 at 2.1 eV, 1.9 at 4.8 eV and 4.2 at 6.7 eV.", "Light of 589 nm lies above the direct gap, so the index there is the real part of a complex one, which we haven't tested and which can change fast with the wavelength. The mean index doesn't rise from 656 nm to 486, where it is 3.42 and 1.66, so it has no Abbe number.", "The mean indices, the absorption, its onsets and the efficiency are from n and k averaged over the three principal polarisations, whose permittivities are the eigenvalues of the complex tensor. The electronic permittivity is the mean of those eigenvalues in the static limit, and so needn't be the mean index squared. At 589 nm the three polarisations have indices of 1.62, 2.18 and 3.80, and coefficients 4πk/λ of 26, 13 and 78 per μm. The principal polarisations aren't all linear here, so their indices differ from those of linear ones, which give the birefringence. The onsets that are given for single polarisations are for linear ones, which needn't be these. Where the polarisations differ much, a real film or powder can be far from their mean, depending on its grains' size and orientation.", "Sunlight (AM1.5G) offers 24.5 mA/cm² above the band gap of 1.63 eV, of which a film 500 nm thick on a mirror, with no reflection at its front, absorbs 21.3 by direct transitions. With only the radiative loss of a perfect absorber with that gap, a film's efficiency would be 26.2%.", "The remaining notes are on the crystal's structure and ground state.", "In our tests on crystals of molecules, so narrow a gap in r²SCAN+rVV10 was typically 25 to 40% narrower than HSE06's, which may itself be too narrow."]}, "run_times": {"this_property": ["HSE06 single point with band energies (34 atoms, 48 k-points, bands at 5 k-points): 31 s on 32 vCPUs (AMD EPYC).", "r²SCAN+rVV10 single point with independent-particle optics (34 atoms, 96 k-points, 142 bands, k·p interpolation between the k-points): 40 s on 16 vCPUs (AMD EPYC).", "r²SCAN+rVV10 single point with independent-particle optics (34 atoms, 96 k-points, 1 k-point for the optics, 42 empty bands): 31 s on 16 vCPUs (AMD EPYC).", "Together these used 35 vCPU-minutes."]}}